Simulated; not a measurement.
{"reaction": "Cu(MeCp) → Cu + MeCp", "what": "Loss of MeCp from (methylcyclopentadienyl)copper as a radical, in the gas", "ligands": {"MeCp": "methylcyclopentadienyl"}, "about": "Each species is calculated as one uncharged molecule in vacuum, in its lowest form found, whatever its form in a real solid, liquid or vapour. Molecules are chosen to fill series, and some have never been made.", "series": ["Loss of MeCp from M(MeCp) as a radical, in the gas", "Loss of X from CuX as a radical, in the gas"], "method": {"program": "The DFT code, in Gaussian basis sets, with all electrons and scalar relativity (X2C).", "structures": "Shapes, conformers and spins were searched with the learned potential OrbMol-v2. The lowest few of each spin were then relaxed in PBE0-D3(BJ), which also gave the harmonic vibrations. That used x2c-TZVPPall on C and H, and the energies' basis on other atoms.", "energies": "Single points on those structures, each with a search for lower electronic states, in x2c-TZVPPall (quadruple zeta from K on) with added diffuse functions, and with no counterpoise correction. Open shells are unrestricted, and so is a singlet where that lowers it. Each species has the spin that is lowest in ωB97M-V, which is the main method. ωB97M(2) is a double hybrid. Its second-order term can fail badly for a partly filled d shell, above all in the first row.", "CCSD(T)": "On restricted Hartree–Fock orbitals, in x2c-TZVPPall, plus MP2's change on going to x2c-QZVPPall with added diffuse functions. Hf to Hg instead have cc-pwCVTZ-PP and cc-pwCVQZ-PP, with core potentials. The valence is correlated, with any shells just under it, and the rest is frozen. It isn't extrapolated to a complete basis. Where CCSD(T)'s reference wasn't Hartree–Fock's lowest determinant, both runs of MP2 kept that reference, by maximum overlap. ", "thermal_terms": "An ideal gas at 1 bar, of rigid rotors with PBE0-D3(BJ)'s unscaled harmonic vibrations. The entropy of modes under about 100 cm⁻¹ is damped by Grimme's formula. Only one conformer counts, so entropies and free energies of floppy molecules are rough. All the methods share these terms, and the spin–orbit shift.", "charges_and_bond_orders": "Intrinsic charges and spin populations come from the DFT code's own form of intrinsic atomic orbitals, and bond orders are Wiberg–Mayer indices in similar orbitals.", "spin_orbit_coupling": "Only degenerate radicals' first-order lowering is counted, from their PBE0 orbitals, or for a free atom from the DFT code's built-in PBE atom."}, "check_against_measurements": "This reaction counts as unchecked, as the check had too few cases like it. On 30 measured transition metals' bond enthalpies (nearly all to F, Cl or methyl, and none of them to Zr or Hf), ωB97M-V is off by a mean of 18 kJ/mol (4.8%), and passes the marks that were set beforehand.", "check_of_the_search": "Of 139 random reactions that were searched again, with 2.5 times the effort and other random starts, 0 of 263 species and 2 of 32 saddles came out over 4 kJ/mol lower. The largest fall in a barrier was 41 kJ/mol (13%). The reaction enthalpies moved by a mean of 0.1 kJ/mol (0.04%). That leaves out 1 whose repeat hadn't ended.", "doubts": ["Some of these results are doubtful; see the notes after them."], "products_less_reactants": {"enthalpy_at_298_K_kJ_per_mol": {"ωB97M-V": 219.1, "PBE0-D3(BJ)": 194.8, "r²SCAN-D4": 203.0, "ωB97M(2)": 237.9, "CCSD(T)": 247.6}, "agreement": "The 5 values agree on its sign. They span 53 kJ/mol, or 24% of ωB97M-V's.", "its_parts_kJ_per_mol": {"ωB97M-V electronic energy": 224.1, "spin–orbit shift": 0.0, "PBE0-D3(BJ) zero-point energy": -7.9, "heating to 298 K": 2.9}, "PBE0-D3(BJ)_entropy_at_298_K_J_per_mol_K": 137, "ωB97M-V_Gibbs_energy_at_1_bar_kJ_per_mol": {"298 K": 178, "500 K": 151, "700 K": 123}, "D3(BJ)_dispersion's_part_of_PBE0's_value_kJ_per_mol": 6.8}, "the_broken_bond_in_PBE0-D3(BJ)": {"ligand": "MeCp", "binds": "by 5 of its 5 possible donor atoms", "distances_Å": {"Cu–C": [2.152, 2.152, 2.153, 2.154, 2.171]}, "sum_of_those_bonds'_orders": 0.65, "ligand's_intrinsic_charge_e": -0.89, "ligand's_Bader_charge_e": -0.54, "electronic_energy_to_part_the_unrelaxed_fragments_kJ_per_mol": 222, "their_relaxation_afterwards_kJ_per_mol": {"the rest": 0, "the ligand": -23}}, "ceilings_on_the_rate": {"method": "A rough ceiling, as no path was searched: the equilibrium constant, times the rate at which the two products would rejoin if every collision of hard spheres 5 Å across did so, and at most kT/h. A barrier to rejoining, a change of spin or the need to line up makes the real rate lower, perhaps by powers of ten. It's the forward rate alone, in the high-pressure limit, so a small molecule at a reactor's pressure can be far slower, and a surface far faster. The rates aren't checked against measurements, and an error of 10 kJ/mol changes one 8-fold at 300 °C. The methods share their entropies, whose error can be tenfold too, and isn't in the spread.", "200 °C": {"log10_of_the_rate_per_s": {"ωB97M-V": -7.2, "PBE0-D3(BJ)": -4.6, "r²SCAN-D4": -5.5, "ωB97M(2)": -9.3, "CCSD(T)": -10.4}, "spread_across_methods_in_powers_of_ten": 5.8, "in_ωB97M-V": {"set_by": "the products' parting", "ΔH_kJ_per_mol": 219, "log10_of_the_prefactor_of_exp(−ΔH/RT)_per_s": 17.0}}, "300 °C": {"log10_of_the_rate_per_s": {"ωB97M-V": -3.1, "PBE0-D3(BJ)": -0.8, "r²SCAN-D4": -1.6, "ωB97M(2)": -4.8, "CCSD(T)": -5.7}, "spread_across_methods_in_powers_of_ten": 4.8, "in_ωB97M-V": {"set_by": "the products' parting", "ΔH_kJ_per_mol": 219, "log10_of_the_prefactor_of_exp(−ΔH/RT)_per_s": 16.9}}, "400 °C": {"log10_of_the_rate_per_s": {"ωB97M-V": -0.1, "PBE0-D3(BJ)": 1.8, "r²SCAN-D4": 1.1, "ωB97M(2)": -1.6, "CCSD(T)": -2.3}, "spread_across_methods_in_powers_of_ten": 4.1, "in_ωB97M-V": {"set_by": "the products' parting", "ΔH_kJ_per_mol": 219, "log10_of_the_prefactor_of_exp(−ΔH/RT)_per_s": 16.9}}}, "species": [{"species": "Cu(MeCp)", "name": "(methylcyclopentadienyl)copper", "formula": "C6H7Cu", "spin": "singlet", "spins_tried": ["singlet", "triplet"], "starts_relaxed": {"by the learned potential": 30, "by DFT, until clearly higher": 2}, "in_PBE0-D3(BJ)": {"bonds_to_the_centre": [{"ligand": "MeCp", "count": 1, "binds": "by 5 of its 5 possible donor atoms", "distances_Å": {"Cu–C": [2.152, 2.152, 2.153, 2.154, 2.171]}, "sum_of_those_bonds'_orders": 0.65, "ligand's_intrinsic_charge_e": -0.89}], "centre's_charge_e": {"intrinsic": 0.89, "Bader": 0.54}, "dipole_moment_D": 2.22, "highest_filled_level_eV": -5.44, "orbital_gap_eV": 3.32, "zero_point_energy_kJ_per_mol": 288.9, "entropy_at_298_K_J_per_mol_K": 350, "strongest_harmonic_infrared_bands_[cm⁻¹,km/mol]": [[768, 86], [829, 38], [1041, 34], [3036, 50], [3127, 17]], "atoms_Å": "Cu 0.000 0.000 0.000; C 1.531 -1.202 0.922; C 1.958 0.158 0.925; C 2.405 0.940 2.116; C 2.027 0.581 -0.435; C 1.659 -0.515 -1.270; C 1.352 -1.619 -0.430; H 1.425 -1.826 1.797; H 3.472 0.788 2.306; H 2.249 2.010 1.974; H 1.868 0.639 3.017; H 2.363 1.550 -0.772; H 1.652 -0.515 -2.349; H 1.070 -2.608 -0.758"}}, {"species": "Cu", "name": "copper atom", "formula": "Cu", "spin": "doublet", "⟨S²⟩_in_ωB97M-V": 0.75, "in_PBE0-D3(BJ)": {"centre's_intrinsic_spin_population": 1.0, "dipole_moment_D": 0.0, "highest_filled_level_eV": -5.53, "orbital_gap_eV": 2.73, "zero_point_energy_kJ_per_mol": 0.0, "entropy_at_298_K_J_per_mol_K": 166, "atoms_Å": "Cu 0.000 0.000 0.000"}}, {"species": "MeCp", "name": "methylcyclopentadienyl radical", "formula": "C6H7", "smiles": "CC1=CC=C[CH]1", "spin": "doublet", "⟨S²⟩_in_ωB97M-V": 0.765}], "notes_on_the_results": {"doubts": ["ωB97M-V's reaction energy is 28 kJ/mol below CCSD(T)'s 253 (both electronic), so the main value is unsure.", "The DFT code warned of Cu in CCSD(T) (reference not lowest), so that method's value is less sure."]}, "run_times": ["search over shapes, conformers and spins, with the learned potential OrbMol-v2, 2 runs (13 to 14 atoms): 31 to 59 s each on 4 vCPUs (AMD EPYC).", "PBE0-D3(BJ) relaxations and vibrations, in the DFT code (14 atoms): 209 s on 8 vCPUs (AMD EPYC).", "single points in four functionals, with PBE0's charges and bond orders, in the DFT code (14 atoms): 470 s on 8 vCPUs (AMD EPYC).", "PBE0-D3(BJ) relaxations and vibrations, in the DFT code, 2 runs (1 to 13 atoms): 16 to 57 s each on 4 vCPUs (AMD EPYC).", "single points in four functionals, with PBE0's charges and bond orders, in the DFT code, 2 runs (1 to 13 atoms): 23 to 67 s each on 4 vCPUs (AMD EPYC).", "CCSD(T) in a triple-zeta basis, and MP2 in a quadruple-zeta one, in the DFT code, 2 runs (13 to 14 atoms): 118 to 241 s each on 16 vCPUs (AMD EPYC).", "CCSD(T) in a triple-zeta basis, and MP2 in a quadruple-zeta one, in the DFT code, 2 runs (1 atoms): 8 to 10 s each on 4 vCPUs (AMD EPYC).", "PBE0-D3(BJ) single points of the two unrelaxed fragments, in the DFT code (13 atoms): 11 s on 4 vCPUs (AMD EPYC)."]}